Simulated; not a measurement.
{"material": "amorphous SiO₂/largely crystalline HfO₂ with an oxide layer of 50% Ba and 50% Nb", "family": "dipole layers between amorphous silica and largely crystalline hafnia", "design": {"dopant": "Ba", "codopant": "Nb", "share": 50}, "added_cations_1e14_per_cm2": {"Ba": 3.63, "Nb": 3.63}, "method": "Learned potentials made this structure. NEP89 quenched the two films, and PET-MAD relaxed them, and then, with every mass set to 25 u, melted the middle of the stack at 5000 K, held it at 3200 K for 4.5 ps, cooled it to 1400 K in 9 ps and then to 100 K, and relaxed it. r²SCAN at 500 eV (PAW, Γ point, dipole correction) then relaxed it for up to 12 steps, towards 0.12 eV/Å. Atoms tagged 0 stayed where the potentials put them, and those tagged 2 moved as one body. The undoped stacks' and crystalline oxides' values were calculated beforehand in the DFT code, with the same PAW files. A threshold shift is the vacuum step of a blank, which is the same stack with a layer of HfO₂, less this stack's.", "check_against_measurements": "This method missed its check: for six elements, differences between mean shifts were 0.32 V off, where 0.25 was allowed and predicting no change gives 0.44. That supports a large change's direction, and not its size. The other quantities are unchecked. No measured shift was compared for Ba. No measured shift was compared for Nb.", "limits": "There is no silicon channel, gate metal or fixed charge, and the layer was put at the interface by hand. The potentials have no explicit long-range electrostatics. PET-MAD's energies favour large dipoles more than r²SCAN's do, so it probably exaggerates differences between layers. The slab's free faces can set its gap. The melt's height is fixed by an assumed volume for each oxide, which the added thickness mostly repeats.", "note": "This is one small glass. Its step scatters from glass to glass by 0.6 to 1.2 V, depending on the layer, so only the mean of many is a prediction. A state's shares are as the DFT code divides it among the atoms, and another division would give other shares.", "zero_of_the_shifts": "The blank only adds HfO₂ to HfO₂, which should shift nothing, yet its vacuum step lies 0.26 ± 0.05 V from that of the stack with no layer, for an unknown cause. So the zero of these shifts is unsure by about that much, and those from the blank were mostly more negative than the measured ones.", "threshold_shift_of_all_cells_V": {"mean": -0.804, "standard_error": 0.074, "cells": 128, "mean_from_the_stack_with_no_layer": -0.539}, "r2SCAN": {"vacuum_step_hafnia_less_silica_eV": -0.549, "slab_gap_eV": 3.448, "highest_filled_state_shares": {"O": 0.95, "Si": 0.0, "Hf": 0.02, "Nb": 0.02, "Ba": 0.0}, "lowest_empty_state_shares": {"O": 0.48, "Si": 0.0, "Hf": 0.51, "Nb": 0.01, "Ba": 0.0}, "threshold_shift_V": -1.126, "largest_force_left_eV_per_angstrom": 0.072, "dopants": {"Ba": {"effective_coordination_number": 6.12, "oxygen_bond_angstrom": 2.705, "share_of_its_oxygens_on_Si": 0.26, "share_of_its_oxygens_on_Hf": 0.58}, "Nb": {"effective_coordination_number": 4.75, "oxygen_bond_angstrom": 1.94, "share_of_its_oxygens_on_Si": 0.11, "share_of_its_oxygens_on_Hf": 0.61}}, "Si_O_Si_bridges": 46, "oxygens_on_one_Si": 4, "O_O_bonds": 0}, "structure_from_the_learned_potentials": {"cell_angstrom": [10.5, 10.5, 30.0], "elements": "O O O Si O O O Si Si Si O O O O Si O O O O O O O O O O Si Si O O O Si Si O Si O O Si O O O Si Si Si O Si O O Si O O O O O O O O Si O Si O O Si Si O Si O Si Si O Si O O O Hf O O Hf O O Hf O O O Hf O O Hf Hf Hf O O Hf Hf O O O Hf Hf O O O O O O O Hf O Hf Hf Hf O O O O O O O Hf O O Hf O O Hf O Hf O O O Hf Hf O Hf O O O O O O O O Hf Hf O O Nb O O Nb Ba O O O Ba Nb O O O Ba O O O O Nb Ba O", "tags": "1001110110101101100000101001101011100010000010100111001000101100001101112212211111121222211122112122221221111212122211112211211111112121122221211111111111111111111111", "positions_angstrom": [[5.858, 2.717, 15.587], [8.244, 7.063, 5.287], [1.873, 1.411, 7.106], [3.583, 5.654, 11.141], [1.842, 8.357, 12.128], [2.424, 6.34, 10.266], [1.326, 9.439, 7.376], [6.375, 3.449, 11.803], [9.79, 2.624, 9.732], [7.905, 9.722, 8.583], [5.737, 3.189, 10.31], [9.821, 8.393, 6.566], [8.178, 10.027, 12.031], [7.664, 4.45, 16.727], [4.308, 3.884, 6.496], [0.949, 0.302, 11.704], [3.464, 4.094, 10.66], [9.495, 9.501, 8.912], [7.973, 9.884, 5.372], [5.726, 4.216, 5.772], [7.394, 2.097, 5.64], [3.8, 10.243, 7.601], [9.523, 1.57, 12.84], [7.485, 3.846, 7.689], [7.323, 5.968, 9.288], [7.238, 3.66, 6.076], [0.405, 1.994, 6.856], [0.471, 2.674, 10.833], [7.046, 2.025, 12.203], [1.698, 5.361, 7.842], [4.515, 9.84, 13.196], [2.68, 9.256, 8.223], [3.16, 6.058, 12.657], [2.162, 9.794, 11.401], [8.71, 1.546, 10.312], [7.784, 0.582, 7.702], [1.443, 4.853, 6.312], [3.001, 4.612, 5.801], [5.106, 6.191, 10.828], [8.394, 4.509, 5.298], [8.338, 4.94, 8.547], [3.43, 1.327, 7.496], [1.965, 6.646, 8.782], [0.536, 7.417, 8.839], [7.028, 9.085, 11.382], [4.382, 4.26, 8.1], [9.25, 4.157, 9.62], [0.031, 8.687, 7.968], [7.431, 8.528, 7.544], [2.405, 9.619, 9.805], [1.522, 7.158, 14.465], [5.717, 9.292, 12.242], [0.649, 3.451, 6.219], [0.347, 5.81, 5.509], [6.916, 9.591, 9.848], [4.195, 2.248, 6.409], [9.213, 5.822, 5.824], [9.158, 5.789, 7.451], [6.732, 6.117, 10.776], [9.852, 1.128, 5.976], [5.522, 3.851, 13.107], [0.541, 1.798, 12.226], [8.248, 0.815, 6.148], [3.086, 7.684, 8.163], [8.273, 8.459, 6.129], [10.147, 2.132, 8.251], [2.604, 7.482, 13.323], [4.342, 3.351, 9.482], [3.798, 1.894, 8.968], [8.335, 1.138, 11.846], [3.442, 10.476, 12.138], [7.402, 7.478, 11.443], [9.2, 0.944, 22.437], [5.277, 9.78, 23.138], [10.164, 5.613, 15.733], [4.003, 2.638, 24.335], [5.476, 6.101, 22.825], [7.893, 1.498, 16.812], [9.488, 7.858, 21.976], [4.275, 4.132, 20.197], [5.528, 1.926, 18.127], [10.133, 7.475, 17.835], [1.661, 10.012, 17.61], [2.896, 7.663, 24.082], [10.219, 5.657, 20.695], [1.108, 4.314, 22.642], [5.37, 2.568, 22.795], [7.83, 0.901, 23.973], [0.439, 6.31, 22.625], [0.775, 4.887, 17.87], [5.909, 9.821, 18.205], [7.272, 2.88, 18.143], [2.656, 4.317, 23.944], [3.457, 9.618, 24.53], [8.883, 3.777, 22.123], [7.316, 6.602, 21.799], [0.038, 2.512, 22.902], [5.836, 0.716, 16.303], [6.076, 8.049, 23.627], [6.925, 5.888, 24.322], [3.862, 4.221, 22.299], [6.391, 4.286, 22.418], [4.917, 0.404, 14.3], [8.79, 9.422, 23.935], [1.202, 8.258, 23.172], [0.848, 4.185, 19.67], [0.392, 2.491, 20.87], [6.228, 7.851, 15.709], [7.938, 4.896, 20.593], [8.051, 7.522, 23.496], [3.798, 0.508, 16.764], [9.199, 2.571, 24.454], [4.459, 8.552, 16.246], [1.525, 2.647, 24.507], [1.627, 6.072, 24.386], [1.18, 0.655, 22.966], [8.295, 8.983, 19.269], [9.862, 7.737, 19.8], [8.322, 7.445, 15.522], [3.547, 0.23, 19.233], [10.288, 9.751, 22.373], [3.93, 7.691, 22.423], [1.308, 7.714, 20.62], [8.656, 6.269, 17.093], [6.214, 10.458, 24.713], [6.514, 8.178, 19.327], [5.781, 9.351, 20.911], [0.23, 1.539, 18.352], [8.202, 6.437, 19.29], [3.213, 7.219, 20.491], [9.549, 1.34, 19.949], [5.021, 2.394, 20.769], [7.962, 4.214, 23.82], [2.663, 3.008, 19.223], [6.493, 0.839, 22.408], [4.932, 6.05, 20.733], [7.565, 1.401, 19.681], [6.724, 2.653, 24.303], [9.355, 5.947, 23.832], [3.88, 0.841, 22.459], [4.081, 5.929, 24.344], [5.504, 0.637, 19.818], [2.756, 1.037, 24.106], [2.518, 5.352, 20.144], [6.329, 4.262, 19.486], [3.443, 9.231, 17.655], [2.71, 5.022, 15.82], [3.88, 8.412, 13.727], [6.658, 4.27, 14.851], [10.134, 2.988, 15.686], [9.003, 3.586, 19.287], [1.989, 2.32, 16.504], [6.668, 7.172, 17.488], [9.334, 9.796, 16.761], [2.238, 1.402, 18.021], [4.218, 8.041, 19.052], [2.341, 7.517, 17.33], [6.954, 9.706, 15.58], [3.464, 2.797, 14.411], [7.292, 4.821, 11.586], [1.275, 2.519, 13.402], [6.0, 6.021, 14.811], [10.285, 9.986, 20.417], [1.491, 6.124, 16.438], [9.567, 6.506, 13.451], [8.267, 4.174, 14.066]]}, "structure_after_r2SCAN": {"cell_angstrom": [10.5, 10.5, 30.0], "elements": "O O O Si O O O Si Si Si O O O O Si O O O O O O O O O O Si Si O O O Si Si O Si O O Si O O O Si Si Si O Si O O Si O O O O O O O O Si O Si O O Si Si O Si O Si Si O Si O O O Hf O O Hf O O Hf O O O Hf O O Hf Hf Hf O O Hf Hf O O O Hf Hf O O O O O O O Hf O Hf Hf Hf O O O O O O O Hf O O Hf O O Hf O Hf O O O Hf Hf O Hf O O O O O O O O Hf Hf O O Nb O O Nb Ba O O O Ba Nb O O O Ba O O O O Nb Ba O", "tags": "1001110110101101100000101001101011100010000010100111001000101100001101112212211111121222211122112122221221111212122211112211211111112121122221211111111111111111111111", "positions_angstrom": [[5.999, 2.513, 15.49], [8.244, 7.063, 5.287], [1.873, 1.411, 7.106], [3.605, 5.619, 11.137], [1.837, 8.324, 12.122], [2.456, 6.304, 10.241], [1.326, 9.439, 7.376], [6.402, 3.396, 11.763], [9.798, 2.617, 9.732], [7.905, 9.722, 8.583], [5.774, 3.17, 10.256], [9.821, 8.393, 6.566], [8.186, 9.983, 12.017], [7.856, 4.218, 16.601], [4.308, 3.884, 6.496], [0.989, 0.292, 11.666], [3.486, 4.06, 10.658], [9.495, 9.501, 8.912], [7.973, 9.884, 5.372], [5.726, 4.216, 5.772], [7.394, 2.097, 5.64], [3.8, 10.243, 7.601], [9.561, 1.516, 12.795], [7.485, 3.846, 7.689], [7.322, 5.962, 9.278], [7.238, 3.66, 6.076], [0.405, 1.994, 6.856], [0.483, 2.689, 10.823], [7.054, 1.955, 12.131], [1.698, 5.361, 7.842], [4.565, 9.718, 13.152], [2.68, 9.256, 8.223], [3.153, 6.016, 12.632], [2.187, 9.76, 11.406], [8.741, 1.511, 10.287], [7.784, 0.582, 7.702], [1.443, 4.853, 6.312], [3.001, 4.612, 5.801], [5.126, 6.155, 10.823], [8.394, 4.509, 5.298], [8.338, 4.94, 8.547], [3.43, 1.327, 7.496], [1.965, 6.646, 8.782], [0.536, 7.417, 8.839], [7.06, 9.024, 11.363], [4.382, 4.26, 8.1], [9.254, 4.15, 9.609], [0.031, 8.687, 7.968], [7.431, 8.528, 7.544], [2.421, 9.602, 9.806], [1.555, 7.08, 14.473], [5.7, 9.139, 12.148], [0.649, 3.451, 6.219], [0.347, 5.81, 5.509], [6.929, 9.572, 9.843], [4.195, 2.248, 6.409], [9.213, 5.822, 5.824], [9.158, 5.789, 7.451], [6.75, 6.079, 10.78], [9.852, 1.128, 5.976], [5.552, 3.759, 13.06], [0.571, 1.778, 12.194], [8.248, 0.815, 6.148], [3.086, 7.684, 8.163], [8.273, 8.459, 6.129], [10.147, 2.132, 8.251], [2.598, 7.428, 13.308], [4.362, 3.34, 9.475], [3.798, 1.894, 8.968], [8.362, 1.088, 11.819], [3.472, 10.423, 12.152], [7.457, 7.426, 11.42], [9.492, 0.626, 22.259], [5.569, 9.462, 22.96], [10.332, 5.308, 15.627], [4.295, 2.32, 24.158], [5.768, 5.783, 22.647], [8.106, 1.262, 16.621], [9.774, 7.548, 21.785], [4.562, 3.813, 20.01], [5.771, 1.652, 17.998], [10.467, 7.132, 17.66], [1.928, 9.672, 17.478], [3.188, 7.345, 23.904], [10.491, 5.343, 20.515], [1.4, 3.996, 22.464], [5.662, 2.25, 22.617], [8.122, 0.583, 23.796], [0.731, 5.992, 22.447], [1.049, 4.561, 17.728], [6.202, 9.562, 18.041], [7.519, 2.595, 18.009], [2.948, 3.999, 23.767], [3.749, 9.3, 24.352], [9.18, 3.47, 21.948], [7.607, 6.283, 21.621], [0.33, 2.194, 22.724], [6.074, 0.464, 16.174], [6.368, 7.731, 23.449], [7.217, 5.57, 24.145], [4.154, 3.903, 22.122], [6.683, 3.968, 22.24], [5.092, 0.245, 14.222], [9.082, 9.104, 23.758], [1.494, 7.94, 22.994], [1.146, 3.871, 19.528], [0.653, 2.167, 20.687], [6.517, 7.637, 15.576], [8.247, 4.603, 20.428], [8.343, 7.204, 23.319], [4.014, 0.236, 16.654], [9.491, 2.253, 24.277], [4.738, 8.313, 16.094], [1.817, 2.329, 24.33], [1.919, 5.754, 24.208], [1.472, 0.337, 22.789], [8.622, 8.705, 19.001], [10.189, 7.456, 19.627], [8.604, 7.247, 15.424], [3.817, -0.101, 19.09], [10.58, 9.433, 22.196], [4.222, 7.373, 22.246], [1.605, 7.36, 20.48], [8.884, 6.018, 16.972], [6.506, 10.14, 24.535], [6.836, 7.905, 19.155], [6.101, 9.047, 20.745], [0.45, 1.164, 18.18], [8.489, 6.179, 19.139], [3.521, 6.893, 20.304], [9.808, 1.002, 19.787], [5.31, 2.092, 20.599], [8.254, 3.896, 23.643], [2.912, 2.653, 19.082], [6.785, 0.522, 22.231], [5.206, 5.726, 20.57], [7.824, 1.092, 19.505], [7.016, 2.335, 24.126], [9.647, 5.629, 23.655], [4.172, 0.524, 22.282], [4.373, 5.611, 24.166], [5.771, 0.337, 19.676], [3.048, 0.719, 23.928], [2.814, 5.028, 19.945], [6.617, 3.984, 19.34], [3.723, 8.92, 17.531], [2.84, 4.813, 15.606], [3.869, 8.346, 13.698], [6.833, 4.053, 14.791], [10.316, 2.734, 15.659], [9.262, 3.277, 19.104], [2.192, 2.019, 16.378], [6.917, 6.898, 17.339], [9.633, 9.535, 16.574], [2.494, 1.068, 17.866], [4.559, 7.753, 18.906], [2.664, 7.18, 17.269], [7.201, 9.493, 15.38], [3.604, 2.542, 14.309], [7.322, 4.772, 11.558], [1.329, 2.484, 13.362], [6.303, 5.851, 14.634], [10.573, 9.65, 20.243], [1.666, 5.885, 16.349], [9.678, 6.157, 13.354], [8.392, 3.874, 13.938]]}, "run_times": ["melt and quench of 2 cells with the learned potential PET-MAD, 64 runs (166 atoms): 2,887 to 5,037 s each on 4 vCPUs (AMD EPYC, Intel Xeon).", "r²SCAN relaxation, 128 runs (166 atoms): 111 to 1,310 s each on 16 vCPUs (AMD EPYC, Intel Xeon).", "HSE06 single point, 4 runs (166 atoms): 377 to 458 s each on 16 vCPUs (AMD EPYC)."]}